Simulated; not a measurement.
{"material": "amorphous P₅Se₇₀Te₂₅", "nominal_atomic_percent": {"P": 5.0, "Se": 70.0, "Te": 25.0}, "how_its_cells_were_made": "A learned potential (a NEP) cooled 6 melts of about 100 atoms (starting temperature 1200 K) at 0.7 K/ps, under 0.3 GPa, and another, PET-MAD, annealed them. VASP, in r²SCAN+rVV10 without spin, then relaxed each glass's atoms and volume at 0 K. The melts were cooled under a load, which was chosen to bring six trial glasses near their measured densities. So fast a quench leaves more disorder than a real glass has, and the composition may really crystallise or unmix.", "cell": "Number 2 of 6. One cell's values scatter about the glass's.", "atoms_in_the_cell": {"P": 6, "Se": 71, "Te": 25}, "structure": {"method": "A learned potential's quench, last relaxed in r²SCAN+rVV10 by our DFT code.", "cubic_cell_side_angstrom": 14.787, "positions_angstrom": {"P": [[6.97, 2.74, 3.87], [7.9, 8.9, 10.32], [11.75, 8.59, 1.39], [6.7, 12.57, 5.78], [14.06, 4.34, 2.0], [3.79, 8.98, 0.93]], "Se": [[7.68, 0.11, 13.26], [1.03, 7.43, 12.9], [6.8, 7.2, 0.48], [4.68, 2.9, 4.3], [8.76, 8.38, 12.34], [9.83, 9.82, 1.69], [13.69, 11.44, 8.76], [12.78, 7.72, 8.22], [7.17, 1.92, 11.91], [8.89, 7.5, 8.72], [0.52, 5.69, 3.35], [3.57, 9.8, 13.54], [6.12, 12.17, 0.17], [5.78, 10.84, 6.52], [2.71, 10.73, 1.92], [3.76, 2.79, 2.17], [1.71, 5.38, 6.49], [2.37, 6.38, 11.24], [7.12, 13.7, 9.56], [14.64, 4.21, 14.77], [5.52, 14.24, 14.11], [3.16, 10.24, 4.16], [7.47, 4.43, 9.68], [9.88, 3.44, 14.42], [3.46, 8.34, 7.86], [0.94, 2.3, 11.27], [5.79, 9.19, 10.22], [7.06, 1.38, 1.98], [3.4, 0.44, 1.84], [10.76, 2.12, 10.71], [1.72, 12.19, 10.66], [12.41, 0.07, 7.23], [9.15, 10.67, 9.69], [5.75, 14.56, 6.46], [12.77, 8.69, 3.34], [1.11, 13.34, 3.86], [8.41, 12.44, 11.08], [12.84, 0.78, 13.81], [14.04, 12.39, 4.95], [5.78, 9.09, 1.93], [12.47, 14.1, 4.5], [13.04, 6.35, 6.34], [10.95, 5.43, 5.81], [14.26, 4.04, 10.64], [8.09, 2.19, 5.55], [10.08, 11.63, 4.95], [9.68, 9.38, 5.56], [5.76, 10.63, 13.21], [2.61, 10.04, 10.58], [6.51, 3.44, 13.72], [1.74, 10.07, 7.45], [6.04, 5.34, 1.63], [2.1, 4.37, 8.52], [4.38, 4.22, 13.23], [2.16, 13.79, 13.6], [14.3, 2.35, 3.09], [12.79, 10.05, 14.75], [6.67, 12.45, 3.51], [4.74, 1.99, 9.53], [2.06, 0.16, 5.25], [11.97, 13.42, 2.06], [2.87, 7.03, 1.08], [11.81, 11.89, 12.04], [3.06, 2.23, 7.89], [8.87, 12.9, 6.5], [7.73, 4.77, 3.31], [14.57, 0.38, 10.54], [3.48, 6.96, 6.04], [11.89, 5.03, 2.48], [3.81, 0.43, 10.98], [14.11, 3.04, 5.37]], "Te": [[8.38, 14.18, 2.75], [10.93, 5.85, 0.33], [10.95, 13.78, 13.41], [8.67, 8.37, 3.38], [9.89, 3.51, 8.81], [11.71, 2.85, 6.19], [12.21, 3.77, 12.2], [12.31, 10.03, 7.12], [4.87, 6.43, 11.85], [11.51, 5.98, 10.51], [0.03, 0.53, 7.95], [7.93, 5.94, 12.84], [11.26, 1.7, 0.84], [14.69, 9.06, 11.3], [0.27, 7.87, 2.08], [3.44, 13.73, 7.11], [6.01, 4.9, 7.74], [13.91, 12.04, 1.22], [0.24, 12.2, 12.87], [1.09, 0.33, 0.72], [11.98, 13.11, 9.63], [7.14, 7.41, 6.97], [12.03, 8.27, 11.96], [4.75, 12.96, 10.08], [0.91, 9.43, 5.17]]}}, "density": {"method": "The volume that VASP's r²SCAN+rVV10 gave after the learned potential's quench.", "known_error": "It was about 4% under the measured density in 32 chalcogenide glasses and films.", "g_per_cm3": 4.61}, "thermal_conductivity": {"method": "Calculated by the harmonic theory of Allen and Feldman, in r²SCAN+rVV10 without spin, by our plane-wave PAW DFT code. That relaxed the cell's atoms again at its volume, to 0.003 eV/Å, and found its force constants by perturbation theory, at 300 eV and Γ. They were interpolated to 4×4×4 wavevectors. The long-ranged forces of the Born charges are left out in this cell, where the filled and empty levels at that k-point, which may be a defect's, lie within 0.5 eV, and the levels there are smeared by 0.05 eV. A mode's diffusivity sums its couplings to the others by the heat flux, and we gave that sum's delta function a Gaussian's standard deviation of 0.3 meV, which is four spacings of the lower half of the modes. The modes have Bose–Einstein statistics, and the structure is frozen at every temperature. Anharmonicity, the long free paths of sound waves, any electrons' heat and a film's interfaces are left out.", "known_error": "It usually reads low, and it failed its check on changes. For about 35 chalcogenide glasses and films at room temperature, it gave a median of about 0.75 of the measured value, and 0.6 to 1.15 for eight in ten. Most bulk selenides read about 0.7, as did Ge₂Sb₂Te₅, the best-measured film, while one laboratory's films and two Te-rich glasses mostly read high. It followed the changes among bulk Ge–Ga–Se glasses, but among like tellurides it did worse than assuming none. Other temperatures are unchecked, and many such glasses soften or crystallise below 600 K.", "at_300_k_w_per_m_k": 0.131, "along_x_y_and_z_at_300_k_w_per_m_k": [0.123, 0.147, 0.123], "by_temperature_w_per_m_k": {"100 K": 0.124, "150 K": 0.128, "200 K": 0.13, "250 K": 0.131, "300 K": 0.131, "400 K": 0.131, "500 K": 0.132, "600 K": 0.132}}, "run_times": ["r²SCAN+rVV10 relaxation, perturbation theory and Allen–Feldman sums in our DFT code (102 atoms): 3,031 s on 16 vCPUs (AMD EPYC)."]}